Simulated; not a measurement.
{"formula": "NiPtZn", "space_group": "Cm", "property": "orbital make-up of the electronic states", "method": {"name": "r²SCAN, with Löwdin's projections of the states", "program": "our DFT code", "known_error": "In our tests on 61 crystals, our DFT code and VASP agreed within 0.05 eV on a centre and 1 point on a share nine times in ten, but another choice of orbitals often changes a share by 10 to 60% of itself, and typically moves a centre by 0.1 eV, or by 0.3 for an early metal's d and 0.7 for a metal's p."}, "notes": ["Our DFT code projects the states on free atoms' orbitals, made orthogonal by Löwdin's method, and our own script averages over energy, so counts and shares are approximate.", "A shell's centre is the mean energy of the middle 80% of its filled states, over all its element's atoms, and its marks are the means around their 10% and 90% points. Its count includes its share of the bonds, so a formally empty shell has one too.", "In our tests against measurement (in arXiv:1505.05245 and arXiv:2007.11150), r²SCAN put the d states of Zn and Cd 1.6 to 3.2 eV too high.", "Energies are from the Fermi level, and states are counted down to −12 eV, or −17 for Zn 3d. A shell may have gaps between its marks, so its centre is a mean and needn't be a level. Weight in a distant band can pull a mark far out, and the centre too.", "Densities of states are of both spins, and are converged to about 5%, except beside narrow peaks and in dips. Those at the Fermi level are averaged over about 0.1 eV, so beside a steep edge they take in its tail.", "The rest of the states lies in shells that aren't named, such as most elements' outer s, or in no orbital, as between the atoms. Most metals' empty p shells aren't projected on, so their neighbours' counts and shares take in part of that weight.", "These states are calculated without spin–orbit coupling, which would split Pt 5d.", "The remaining notes are on the crystal's structure and ground state.", "r²SCAN can give a metal moments that are too large, or that the real one lacks, and can choose the wrong order."], "structure": {"cell": {"a": 7.996, "b": 3.829, "c": 5.265, "beta": 103.89}, "sites": [["Ni", "2a", 0, 0, 0], ["Ni", "2a", 0.3286, 0, 0.1551], ["Pt", "2a", 0.3407, 0, 0.6713], ["Pt", "2a", 0.657, 0, 0.3132], ["Zn", "2a", 0.6738, 0, 0.8373], ["Zn", "2a", 0.9938, 0, 0.4827]], "relaxed_in": "r²SCAN", "starting_structure": "a calculated one from the Alexandria database"}, "values": {"filled_shells": {"Ni 3d": {"electrons_per_atom": 8.9, "centre_eV": -1.72, "lower_mark_eV": -3.8, "upper_mark_eV": -0.6}, "Pt 5d": {"electrons_per_atom": 9.2, "centre_eV": -3.45, "lower_mark_eV": -6.0, "upper_mark_eV": -1.2}, "Zn 3d": {"electrons_per_atom": 10.0, "centre_eV": -7.27, "lower_mark_eV": -7.7, "upper_mark_eV": -6.1}}, "states_at_the_fermi_level_per_eV_per_atom": 0.49, "mean_states_per_eV_per_atom_in_ranges_from_the_fermi_level": {"−1.5 to 0 eV": 1.46, "−0.3 to 0 eV": 0.64, "0 to 0.3 eV": 0.47, "0 to 1.5 eV": 0.35}, "shares_at_the_fermi_level_percent": {"Ni 3d": 57, "Pt 5d": 20, "Zn 3d": 1, "the rest": 22}, "states_at_the_fermi_level_per_eV_per_atom_of_its_element": {"Ni 3d": 0.84, "Pt 5d": 0.29, "Zn 3d": 0.011}}, "ground_state": {"method": "r²SCAN", "program": "our DFT code", "energy_above_hull_meV_per_atom": 60, "magnetic_order": "ferromagnetic"}, "notes_on_the_results": {"notes": ["Within 1.5 eV of the Fermi level the density of states, per eV and atom and averaged over about 0.1 eV, is highest (2.23) at −1.35 eV. It stays above half of that from −2.12 to −0.63 eV, which reaches beyond those 1.5 eV. Within 1.5 eV of the Fermi level it is lowest (0.24) at +1.00 eV."]}, "run_times": {"this_property": ["Our DFT code, r²SCAN single point with density of states (6 atoms, 700 k-points, 4,693-point k-mesh for the density of states, spin-polarised): 2.0 min on 16 vCPUs (AMD EPYC)."]}}